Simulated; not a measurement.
{"formula": "La2InSn9", "space_group": "P4/mmm", "property": "orbital make-up of the electronic states", "method": {"name": "r²SCAN, with Löwdin's projections of the states", "program": "our DFT code", "known_error": "In our tests on 61 crystals, our DFT code and VASP agreed within 0.05 eV on a centre and 1 point on a share nine times in ten, but another choice of orbitals often changes a share by 10 to 60% of itself, and typically moves a centre by 0.1 eV, or by 0.3 for an early metal's d and 0.7 for a metal's p."}, "notes": ["Our DFT code projects the states on free atoms' orbitals, made orthogonal by Löwdin's method, and our own script averages over energy, so counts and shares are approximate.", "A shell's centre is the mean energy of the middle 80% of its filled states, over all its element's atoms, and its marks are the means around their 10% and 90% points. Its count includes its share of the bonds, so a formally empty shell has one too.", "Energies are from the Fermi level, and states are counted down to −12 eV, or −17 for La 5d, In 5s, In 5p, Sn 5s and Sn 5p. A shell may have gaps between its marks, so its centre is a mean and needn't be a level. Weight in a distant band can pull a mark far out, and the centre too.", "Densities of states are of both spins, and are converged to about 5%, except beside narrow peaks and in dips. Those at the Fermi level are averaged over about 0.1 eV, so beside a steep edge they take in its tail.", "The rest of the states lies in shells that aren't named, such as most elements' outer s, or in no orbital, as between the atoms. Most metals' empty p shells aren't projected on, so their neighbours' counts and shares take in part of that weight.", "The d shell of La is wide enough to take in part of the neighbours' states, so its weight in the filled states and at the Fermi level can be too high.", "The f shell of La is empty in the free atom, so its count is mixed in from other states, and its weight in the filled states and at the Fermi level depends much on the projection.", "These states are calculated without spin–orbit coupling, which would split In 5p and Sn 5p.", "The remaining notes are on the crystal's structure and ground state.", "r²SCAN puts grey tin, the reference for Sn, about 0.1 eV per atom too far below white tin, the metal (against the real difference in Mehl et al., arXiv:2010.07168). So a metal's formation energy can be about 0.1 eV too high for each Sn atom, as our fit to measured intermetallics also finds, with a wide scatter. That changes its energy above the hull only where elemental Sn is a competing phase."], "structure": {"cell": {"a": 4.763, "c": 14.566}, "sites": [["La", "2g", 0, 0, 0.3387], ["In", "1a", 0, 0, 0], ["Sn", "1c", 0.5, 0.5, 0], ["Sn", "2e", 0, 0.5, 0.5], ["Sn", "2h", 0.5, 0.5, 0.3302], ["Sn", "4i", 0, 0.5, 0.1622]], "relaxed_in": "r²SCAN", "starting_structure": "a calculated one from the Alexandria database"}, "values": {"filled_shells": {"La 5d": {"electrons_per_atom": 2.4, "centre_eV": -2.81, "lower_mark_eV": -7.4, "upper_mark_eV": -0.6}, "La 4f": {"electrons_per_atom": 0.2, "centre_eV": -1.33, "lower_mark_eV": -4.6, "upper_mark_eV": -0.2}, "In 5s": {"electrons_per_atom": 1.5, "centre_eV": -4.2, "lower_mark_eV": -8.7, "upper_mark_eV": -0.8}, "In 5p": {"electrons_per_atom": 1.6, "centre_eV": -4.76, "lower_mark_eV": -9.6, "upper_mark_eV": -1.0}, "Sn 5s": {"electrons_per_atom": 1.6, "centre_eV": -6.86, "lower_mark_eV": -9.5, "upper_mark_eV": -2.4}, "Sn 5p": {"electrons_per_atom": 2.4, "centre_eV": -2.89, "lower_mark_eV": -7.6, "upper_mark_eV": -0.7}}, "states_at_the_fermi_level_per_eV_per_atom": 0.44, "mean_states_per_eV_per_atom_in_ranges_from_the_fermi_level": {"−1.5 to 0 eV": 0.5, "−0.3 to 0 eV": 0.34, "0 to 0.3 eV": 0.58, "0 to 1.5 eV": 0.62}, "shares_at_the_fermi_level_percent": {"Sn 5p": 60, "La 5d": 14, "Sn 5s": 11, "La 4f": 6, "In 5p": 3, "In 5s": 2, "the rest": 4}, "states_at_the_fermi_level_per_eV_per_atom_of_its_element": {"La 5d": 0.37, "La 4f": 0.16, "In 5s": 0.12, "In 5p": 0.15, "Sn 5s": 0.062, "Sn 5p": 0.35}}, "ground_state": {"method": "r²SCAN", "program": "our DFT code", "energy_above_hull_meV_per_atom": 92, "magnetic_order": "none"}, "notes_on_the_results": {"notes": ["Within 1.5 eV of the Fermi level the density of states, per eV and atom and averaged over about 0.1 eV, is highest (0.73) at the upper end of that range. Within 1.5 eV of the Fermi level it is lowest (0.34) at −0.20 eV."]}, "run_times": {"this_property": ["Our DFT code, r²SCAN single point with density of states (12 atoms, 192 k-points, 980-point k-mesh for the density of states): 19 s on 16 vCPUs (AMD EPYC)."]}}